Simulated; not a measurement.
{"formula": "Pt(NH3)2Cl2", "space_group": "P-1", "property": "electric field gradients and quadrupole couplings", "method": {"name": "r²SCAN+rVV10", "program": "dft", "known_error": "In our tests on 74 crystals, 83 quadrupole couplings of various elements lay typically 10% from the measured ones, and within 25% four times in five, though small ones can be far off."}, "notes": ["The gradients are for atoms at rest. Vzz is the tensor's principal value of largest size. A coupling is the size of eQVzz/h, for the isotope's tabulated quadrupole moment Q (Stone, IAEA, INDC(NDS)-0833, 2021). A site's number counts its element's sites in the structure's order.", "Spin–orbit coupling is left out, which can move the gradients at and beside Pt. In our tests it moved some heavy elements' by next to nothing, and Bi's in Bi₂Se₃ by over half.", "Our tests had no ²H, and no ¹⁴N in a molecule. Where water or a CH₃, NH₃ or NH₄ group turns, a measured coupling is an average, and can be far smaller."], "caution": "The crystal's structure or ground state is in some doubt; see the notes after the results.", "values": {"sites": {"Pt": {"Vzz_1e21_V_per_m2": null}, "N1": {"Vzz_1e21_V_per_m2": -2.09, "asymmetry": 0.04, "isotope": "14N", "quadrupole_coupling_size_MHz": 1.03, "highest_NQR_line_MHz": 0.786}, "N2": {"Vzz_1e21_V_per_m2": -1.84, "asymmetry": 0.1, "isotope": "14N", "quadrupole_coupling_size_MHz": 0.912, "highest_NQR_line_MHz": 0.708}, "H1": {"Vzz_1e21_V_per_m2": 3.19, "asymmetry": 0.05, "isotope": "2H", "quadrupole_coupling_size_MHz": 0.221, "highest_NQR_line_MHz": 0.168}, "H2": {"Vzz_1e21_V_per_m2": 3.26, "asymmetry": 0.07, "isotope": "2H", "quadrupole_coupling_size_MHz": 0.225, "highest_NQR_line_MHz": 0.173}, "H3": {"Vzz_1e21_V_per_m2": 3.28, "asymmetry": 0.04, "isotope": "2H", "quadrupole_coupling_size_MHz": 0.227, "highest_NQR_line_MHz": 0.172}, "H4": {"Vzz_1e21_V_per_m2": 3.34, "asymmetry": 0.03, "isotope": "2H", "quadrupole_coupling_size_MHz": 0.231, "highest_NQR_line_MHz": 0.175}, "H5": {"Vzz_1e21_V_per_m2": 3.17, "asymmetry": 0.05, "isotope": "2H", "quadrupole_coupling_size_MHz": 0.219, "highest_NQR_line_MHz": 0.167}, "H6": {"Vzz_1e21_V_per_m2": 3.26, "asymmetry": 0.03, "isotope": "2H", "quadrupole_coupling_size_MHz": 0.225, "highest_NQR_line_MHz": 0.171}, "Cl1": {"Vzz_1e21_V_per_m2": 16.9, "asymmetry": 0.11, "Vzz_axis": "towards a neighbouring Pt", "isotope": "35Cl", "quadrupole_coupling_size_MHz": 33.4, "highest_NQR_line_MHz": 16.7}, "Cl2": {"Vzz_1e21_V_per_m2": 16.6, "asymmetry": 0.16, "Vzz_axis": "towards a neighbouring Pt", "isotope": "35Cl", "quadrupole_coupling_size_MHz": 32.8, "highest_NQR_line_MHz": 16.4}}}, "structure": {"cell": {"a": 6.207, "b": 6.444, "c": 6.675, "alpha": 69.31, "beta": 83.55, "gamma": 87.45}, "sites": [["Pt", "2i", 0.0292, -0.009, 0.2477], ["N", "2i", 0.1326, 0.2966, 0.6977], ["N", "2i", 0.2553, 0.8347, 0.7842], ["H", "2i", 0.0264, 0.4163, 0.7161], ["H", "2i", 0.2118, 0.3539, 0.546], ["H", "2i", 0.2376, 0.6839, 0.9053], ["H", "2i", 0.2433, 0.2758, 0.8053], ["H", "2i", 0.305, 0.8074, 0.6439], ["H", "2i", 0.3793, 0.9138, 0.8158], ["Cl", "2i", 0.2136, 0.318, 0.184], ["Cl", "2i", 0.3503, 0.787, 0.2958]], "relaxed_in": "r²SCAN+rVV10", "starting_structure": "a calculated one from the Materials Cloud three-dimensional crystals database, as copied in the data set Massive Atomic Diversity"}, "ground_state": {"method": "r²SCAN+rVV10", "program": "dft", "energy_above_hull_meV_per_atom": 44, "magnetic_order": "none"}, "notes_on_the_results": {"notes": ["In 10²¹ V/m², Vzz comes out as −7.71 (asymmetry 0.11) at Pt. That isn't given as a value, since it's what is left of large parts that cancel, on which our codes have disagreed.", "By Löwdin's projections, Cl1's p orbital along the axis of Vzz holds 1.65 electrons, and the two across it 1.94 each on average; Cl2's p orbital along the axis of Vzz holds 1.66 electrons, and the two across it 1.94 each on average. These counts move charge from anions to cations, so they compare only between sites with like neighbours, and to about 0.03 electron. In our tests such counts followed large changes of a gradient, but not always those of about 10%.", "The remaining notes are on the crystal's structure and ground state.", "In our tests on crystals of molecules, so narrow a gap in r²SCAN+rVV10 was typically 25 to 40% narrower than HSE06's."]}, "run_times": {"this_property": ["r²SCAN+rVV10 single point with electric field gradients (22 atoms, 150 k-points): 11 s on 16 vCPUs (AMD EPYC).", "r²SCAN+rVV10 single point (22 atoms, 150 k-points): 12 s on 16 vCPUs (AMD EPYC).", "Together these used 6.1 vCPU-minutes."]}}